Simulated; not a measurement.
{"formula": "ZrO2", "space_group": "P4_2/nmc", "property": "point defect", "of": {"defect": "Si on Zr's site"}, "method": {"name": "DD-RSH-CAM supercell at one k-point, with the atoms relaxed from where r²SCAN left them after a search in PBEsol, and corrected for its size, with r²SCAN's changes of energy in a larger supercell of 144 atoms", "program": "VASP 6.6.1, with our DFT code for the band gap and the permittivities, and pydefect 0.10.1 for the correction", "known_error": "This sort of defect wasn't checked systematically, but donors' levels deeper than 0.1 eV were 0.4 eV from measured ones on average, and anion vacancies' 0.2 eV; those tests had no larger supercell and no relaxation in the hybrid. This method failed a later check on impurities of many sorts, though it would have passed without the cases in Ge. It missed 6 of 24 measured levels, and we allowed at most a fifth. With each missed one put at a band edge, it was off by 19% of the gap on average, and a guess of mid-gap by 28%. That leaves out 82 more, which it hadn't settled or hadn't been run for. Of the 17 in hosts other than Ge it missed 3, and was off by 14%, against that guess's 25%."}, "notes": ["Charges from +4 to −2 were calculated, in a supercell of 60 atoms whose images lie 9.6 Å apart. There, at one mean-value k-point, away from Γ, VASP relaxed 26 defect structures with PBEsol, and then, with r²SCAN, the best at each charge that the defect held. A relaxation stops, often at its first step in the second functional, once it is predicted to gain under 4 meV more in the first or 8 meV in the second, and that gain is counted. One that runs out of steps may have up to 50 meV left. The size correction (after Kumagai and Oba) uses a static permittivity of 18 to 75 by axis.", "An electron that might trap itself beside it wasn't sought. This Si has no valence electron left to give once the defect's charge is 0, so at +4 the further holes are on the host's atoms, some of which may have formed a new bond. Only the nearest neighbours are listed, so longer bonds may be left out.", "The remaining notes are on the crystal's structure and ground state.", "The gap in r²SCAN is typically 20 to 30% too narrow, by our tests."], "caution": "Some of these results are doubtful; see the notes after them.", "values": {"host_band_gap_eV": 6.66, "stable_charges": null, "transition_levels": [{"charges": "+4/+3", "above_valence_band_eV": 1.84, "below_conduction_band_eV": 4.82}, {"charges": "+3/0", "above_valence_band_eV": null, "below_conduction_band_eV": null}, {"charges": "0/-2", "above_valence_band_eV": 6.25, "below_conduction_band_eV": 0.41}]}, "structure": {"origin_choice": 2, "cell": {"a": 3.601, "c": 5.228}, "sites": [["Zr", "2a", 0.75, 0.25, 0.75], ["O", "4d", 0.25, 0.25, 0.0532]], "relaxed_in": "r²SCAN", "starting_structure": "a calculated one from the Materials Project"}, "ground_state": {"method": "r²SCAN", "program": "our DFT code", "energy_above_hull_meV_per_atom": 27, "magnetic_order": "none"}, "notes_on_the_results": {"notes": ["VASP then relaxed the perfect cell and eight of the defect's structures in DD-RSH-CAM, on the same lattice. The perfect cell's atoms moved by up to 0.02 Å, which gained 0.04 eV, and the defect's structures were given the same moves beforehand. The valence-band top is the perfect cell's highest level, moved by r²SCAN's step from its k-point to the true top. The gap of 6.66 eV is DD-RSH-CAM's by our DFT code on r²SCAN's structure, plus the 0.04 eV by which relaxing widened it at the cell's k-point. DD-RSH-CAM's share of exact exchange falls from 100% at short range to 20% at long range, which is the inverse of the crystal's electronic permittivity, and is half way between at 0.3 Å. Where a band edge is made of d levels whose shell isn't full, DD-RSH-CAM's gap can be far too wide: by 1 to 3 eV in the monoxides from MnO to NiO (Liu et al., 2020, J. Phys.: Condens. Matter 32, 015502). In our tests it is 0.7 eV too wide in TiO₂, whose shell is empty, and in LiCoO₂, whose cobalt has no moment, it is 6.5 eV where HSE06 gives 4.2.", "The study in r²SCAN has these doubts. The closed shell at a charge of +2 came out unstable beside a stable open one, from whose structure it wasn't started. So a lower form or spin of it may have been missed, and its energy and levels aren't settled. The hybrid started only from its structures, so a level beside a charge of +2 isn't settled here either.", "With r²SCAN, VASP also relaxed the states that are stable or nearly so in a larger supercell, of 144 atoms whose images lie 12.7 Å apart, and corrected them likewise. That changed their energies by +0.37 eV at +4, +0.43 eV at +3, +0.24 eV at +2, +0.13 eV at +1, +0.21 eV at 0 and +0.01 eV at −2. DD-RSH-CAM wasn't run in that cell, and its energies at those charges are given the same changes.", "As the Fermi level rises through the gap, the defect's charge seems to go from +4 to +3, then 0, then −2. (+4/+3) lies 1.84 eV above the valence-band top and 4.82 eV below the conduction-band bottom. (+3/0) isn't settled, and came out 2.03 eV above the valence-band top and 4.63 eV below the conduction-band bottom. It takes more than one electron at once (negative U), and there the charge +2 lies 0.09 eV higher and +1 lies 0.63 eV higher. (0/−2) lies 6.25 eV above the valence-band top and 0.41 eV below the conduction-band bottom. It takes more than one electron at once (negative U), and there the charge −1 lies 0.74 eV higher.", "Counting from the valence-band top, the study from r²SCAN's energies, in HSE06's gap of 5.7 eV, has (+4/+3) at 1.04 eV; (+3/0) at 1.30 eV. That puts (+4/+3) 4.67 eV and (+3/0) 4.41 eV below HSE06's conduction-band bottom. Not all of that study's levels are settled.", "At a charge of 0, it has 4 O at 1.67 Å, where Zr had 8 O at 2.06 to 2.41 Å. At a charge of −2, it has 3 O at 1.72 to 1.89 Å, where Zr had 8 O at 2.06 to 2.41 Å, and lies 0.6 Å off the site. At a charge of +3, with one unpaired electron and 91% of the atoms' spin on two O, it has 5 O at 1.65 to 1.94 Å, where Zr had 8 O at 2.06 to 2.41 Å, and lies 0.8 Å off the site, and one O atom has moved 1.1 Å towards the defect's site. At a charge of +4, it has 5 O at 1.65 to 1.99 Å, where Zr had 8 O at 2.06 to 2.41 Å, and lies 0.9 Å off the site, and one O atom has moved 1.3 Å towards the defect's site.", "The defect's own relaxation in DD-RSH-CAM gained 0.30 eV at +4, 0.20 eV at +3, 0.10 eV at +2, 0.06 eV at +1, 0.02 eV at 0, 0.16 eV at −1 and 0.18 eV at −2.", "The following capture's numbers are only for information, and aren't settled, since one of its two states isn't counted as stable. At a charge of +3 the defect can capture an electron from the conduction-band bottom, which frees 4.53 eV. The atoms then move, by 4.1 amu^½ Å in mass-weighted distance, and give 1.85 eV to phonons, so the emission peaks at 2.69 eV. Of that relaxation, 0.40 eV is the correction for the cell's size, mostly for the ions' polarisation beyond it. The motion and its forces are only those within the cell. By the forces that set off that motion, the phonons' mean energy is 99 meV, and so the Huang–Rhys factor is 19. That makes the band 1.01 eV wide at half its height in the cold, and 1.03 eV at 300 K. The two states' parabolas cross 0.98 eV up, which is the classical barrier to capture without light. Any error in DD-RSH-CAM's gap passes into these energies. This capture is at the level (+3/+2), 2.13 eV above the valence-band top and 4.53 eV below the conduction-band bottom. That isn't among the levels above, since the state at a charge of +2 misses being stable by 0.09 eV where it comes nearest. In that state, it has 6 O at 1.67 to 2.54 Å, where Zr had 8 O at 2.06 to 2.41 Å, and lies 0.6 Å off the site, and one O atom has moved 1.2 Å towards the defect's site.", "In the study in r²SCAN, but for the move of the valence-band top to HSE06's, the last hole at a charge of +4 is bound hardly more deeply, if at all, than one that traps itself in the perfect crystal, which gains 0.48 eV with its self-interaction avoided. So it may belong or pass to the host, and that charge may not be stable.", "The remaining notes are on the crystal's structure and ground state.", "The crystal lies 27 meV per atom above another structure of this formula, a measured one (COD 2300296) in space group P2_1/c."]}, "run_times": {"this_property": ["Our DFT code, r²SCAN DFPT permittivity and Born charges with their ground state (6 atoms, 150 k-points, further k-points of its own for the field's response): 7 s on 4 vCPUs (AMD EPYC).", "Our DFT code, RPA@r²SCAN dielectric matrix at one q-point with its ground state (6 atoms, 8 k-points, 609 empty bands, 150 eV screening cutoff): 5 s on 4 vCPUs (AMD EPYC).", "Our DFT code, DD-RSH-CAM single point (6 atoms, 72 k-points): 10 s on 16 vCPUs (AMD EPYC).", "Our DFT code, DD-RSH-CAM's screened stand-in single point with band energies (6 atoms, 72 k-points, bands at 4 k-points): 15 s on 16 vCPUs (AMD EPYC).", "Our DFT code, r²SCAN single point (6 atoms, 150 k-points): 6 s on 4 vCPUs (Intel Xeon).", "Our DFT code, HSE06 single point with band energies (6 atoms, 72 k-points, bands at 4 k-points): 11 s on 16 vCPUs (AMD EPYC).", "Our DFT code, r²SCAN single point with band energies (6 atoms, 256 k-points, bands at 4 k-points): 9 s on 4 vCPUs (Intel Xeon).", "Our DFT code, r²SCAN DFPT Γ-point phonons, permittivity and Born charges with their ground state (6 atoms, 150 k-points, further k-points of its own for the field's response): 19 s on 4 vCPUs (AMD EPYC).", "pydefect, finite-size charge corrections, 49 runs: 2 to 3 s each on 4 vCPUs (Intel Xeon), summing to 1.7 min.", "Its runs, timed or not, include those on the perfect crystal, and the semilocal search for the defect's structures."]}}